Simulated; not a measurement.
{"formula": "ScMgCuAu", "space_group": "F-43m", "property": "orbital make-up of the electronic states", "method": {"name": "r²SCAN, with Löwdin's projections of the states", "program": "our DFT code", "known_error": "In our tests on 61 crystals, our DFT code and VASP agreed within 0.05 eV on a centre and 1 point on a share nine times in ten, but another choice of orbitals often changes a share by 10 to 60% of itself, and typically moves a centre by 0.1 eV, or by 0.3 for an early metal's d and 0.7 for a metal's p."}, "notes": ["Our DFT code projects the states on free atoms' orbitals, made orthogonal by Löwdin's method, and our own script averages over energy, so counts and shares are approximate.", "A shell's centre is the mean energy of the middle 80% of its filled states, over all its element's atoms, and its marks are the means around their 10% and 90% points. Its count includes its share of the bonds, so a formally empty shell has one too.", "Energies are from the Fermi level, and states are counted down to −12 eV, or −17 for Sc 3d. A shell may have gaps between its marks, so its centre is a mean and needn't be a level. Weight in a distant band can pull a mark far out, and the centre too.", "Densities of states are of both spins, and are converged to about 5%, except beside narrow peaks and in dips. Those at the Fermi level are averaged over about 0.1 eV, so beside a steep edge they take in its tail.", "The d shell of Sc is wide enough to take in part of the neighbours' states, so its weight in the filled states and at the Fermi level can be too high.", "These states are calculated without spin–orbit coupling, which would split Au 5d."], "caution": "Some of these results are doubtful; see the notes after them.", "structure": {"cell": {"a": 6.507}, "sites": [["Sc", "4a", 0, 0, 0], ["Mg", "4b", 0.5, 0.5, 0.5], ["Cu", "4c", 0.25, 0.25, 0.25], ["Au", "4d", 0.75, 0.75, 0.75]], "relaxed_in": "r²SCAN", "starting_structure": "a calculated one from the Open Quantum Materials Database"}, "values": {"filled_shells": {"Sc 3d": {"electrons_per_atom": 2.1, "centre_eV": -2.12, "lower_mark_eV": -5.5, "upper_mark_eV": -0.2}, "Cu 3d": {"electrons_per_atom": 9.8, "centre_eV": -3.02, "lower_mark_eV": -3.5, "upper_mark_eV": -2.6}, "Au 5d": {"electrons_per_atom": 9.6, "centre_eV": -5.3, "lower_mark_eV": -5.8, "upper_mark_eV": -4.4}}, "states_at_the_fermi_level_per_eV_per_atom": 0.52, "mean_states_per_eV_per_atom_in_ranges_from_the_fermi_level": {"−1.5 to 0 eV": 0.44, "−0.3 to 0 eV": 0.52, "0 to 0.3 eV": 0.54, "0 to 1.5 eV": 0.41}, "shares_at_the_fermi_level_percent": {"Sc 3d": 52, "Cu 3d": 5, "Au 5d": 4, "the rest": 40}, "states_at_the_fermi_level_per_eV_per_atom_of_its_element": {"Sc 3d": 1.08, "Cu 3d": 0.1, "Au 5d": 0.073}}, "ground_state": {"method": "r²SCAN", "program": "our DFT code", "energy_above_hull_meV_per_atom": 30, "magnetic_order": "none"}, "notes_on_the_results": {"notes": ["Within 1.5 eV of the Fermi level the density of states, per eV and atom and averaged over about 0.1 eV, is highest (0.59) at +0.35 eV. Within 1.5 eV of the Fermi level it is lowest (0.22) at +0.85 eV.", "The rest of the states lies in shells that aren't named, such as most elements' outer s, or in no orbital, as between the atoms. At the Fermi level it is so large that the named shells are a poor description. Most metals' empty p shells aren't projected on, so their neighbours' counts and shares take in part of that weight."]}, "run_times": {"this_property": ["Our DFT code, r²SCAN single point with density of states (4 atoms, 10×10×10 k-mesh, 18×18×18 k-mesh for the density of states): 24 s on 4 vCPUs (AMD EPYC)."]}}